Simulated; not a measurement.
{"formula": "Ti2NbSi6", "space_group": "C222", "property": "surface energy and work function", "of": {"face": "(1 1 0)", "termination": "half a plane of Ti, with 2 Si at 0.66 Å beneath it as cut"}, "method": {"name": "r²SCAN on a slab", "program": "dft", "known_error": "In our r²SCAN tests, work functions were 0.2 eV too low on average and up to 0.7 (37 faces of 16 crystals), and five elements' mean surface energies within 21% of measurement; compounds' are untested."}, "notes": ["The surface stress is rough: in our test on one face of a metal, it went from 0.8 to 1.9 N/m with the mesh and the thickness.", "The cut leaves half of one plane on each side, and a face that ends in a whole plane can have very different values.", "The cut breaks 22.5 Si–Si (2.57 to 2.78 Å), 22.5 Ti–Si (2.58 to 2.80 Å), 6.4 Nb–Si (2.72 Å), 3.2 Ti–Nb (3.22 Å) and 3.2 Ti–Ti (3.23 Å) bonds per nm², for the two new faces together.", "The slab is bare and stoichiometric. A learned potential (PET-OMat) chose its cut and starting positions, from which r²SCAN relaxed it. A reconstruction may have been missed, and no other thickness was tried."], "values": {"surface_energy_J_per_m2": 1.98, "work_function_eV": 3.85, "tensile_surface_stress_averaged_over_directions_N_per_m": 0.9, "outer_atoms_move_out_from_slab_middle_A": {"Ti": -0.14}}, "structure": {"cell": {"a": 4.745, "b": 8.186, "c": 6.571}, "sites": [["Ti", "4k", 0.25, 0.25, 0.6672], ["Nb", "2a", 0, 0, 0], ["Si", "4g", 0, 0.3365, 0], ["Si", "8l", 0.237, 0.4193, 0.3358]], "relaxed_in": "r²SCAN", "starting_structure": "a calculated one, made by putting other elements into a structure from the Materials Project or the Crystallography Open Database and relaxing it with the learned potential PET-OMat", "slab": {"atoms": 54, "thickness_A": 12.3, "surface_cell": {"a": 6.57, "b": 9.46, "gamma": 90.0}}}, "ground_state": {"method": "r²SCAN", "program": "dft", "energy_above_hull_meV_per_atom": 14, "magnetic_order": "none"}, "notes_on_the_results": {"notes": ["Another cut of this face gives 2.08 J/m², as the mean of its two sides."]}, "run_times": {"this_property": ["The learned potential PET-OMat, first guess at the structure, which DFT may not use (9 atoms): 8 s on 4 vCPUs (Intel Xeon).", "The learned potential PET-OMat, screening and relaxations of candidate slabs, 3 runs (at most 112 atoms): from 46 s (1 face) to 4.3 min (14 faces) on 16 vCPUs (AMD EPYC), summing to 6.5 min.", "r²SCAN relaxation in a fixed cell (18 atoms, 64 k-points, cell with vacuum, 6 steps): 75 s on 4 vCPUs (Intel Xeon Platinum 8375C).", "r²SCAN relaxation in a fixed cell, 4 runs (cell with vacuum): from 46 s (27 atoms, 48 k-points, 6 steps) to 94 s (54 atoms, 24 k-points, 6 steps) on 16 vCPUs (Intel Xeon), summing to 4.8 min.", "r²SCAN single point (18 atoms, 144 k-points, cell with vacuum): 52 s on 4 vCPUs (AMD EPYC).", "r²SCAN single point, 9 runs: from 8 s (9 atoms, 1,440 k-points) to 88 s (27 atoms, 108 k-points, cell with vacuum) on 16 vCPUs (Intel Xeon), summing to 7.1 min.", "Together these used 5.1 vCPU-hours.", "These runs were for 5 cuts of its faces together."]}}